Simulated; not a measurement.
{"formula": "Au3GaSi", "space_group": "Cmcm", "property": "electric field gradients and quadrupole couplings", "method": {"name": "r²SCAN", "program": "dft", "known_error": "These runs use's own PAW data, which differ from the ground state's."}, "notes": ["The gradients are for atoms at rest. Vzz is the tensor's principal value of largest size. A coupling is the size of eQVzz/h, for the isotope's tabulated quadrupole moment Q (Stone, IAEA, INDC(NDS)-0833, 2021). A site's number counts its element's sites in the structure's order.", "Spin–orbit coupling is left out, which can move the gradients at and beside Au. In our tests it moved some heavy elements' by next to nothing, and Bi's in Bi₂Se₃ by over half."], "caution": "Some of these results are doubtful; see the notes after them.", "values": {"sites": {"Au1": {"Vzz_1e21_V_per_m2": -41.1, "asymmetry": 0.7, "Vzz_axis": "along c", "isotope": "197Au", "quadrupole_coupling_size_MHz": 543, "highest_NQR_line_MHz": 293}, "Au2": {"Vzz_1e21_V_per_m2": -42.3, "asymmetry": 0.21, "Vzz_axis": "at 18° to its shortest bond (to Si)", "isotope": "197Au", "quadrupole_coupling_size_MHz": 559, "highest_NQR_line_MHz": 282}, "Ga": {"Vzz_1e21_V_per_m2": -4.69, "asymmetry": 0.12, "isotope": "69Ga", "quadrupole_coupling_size_MHz": 19.4, "highest_NQR_line_MHz": 9.71}, "Si": {"Vzz_1e21_V_per_m2": 2.68, "asymmetry": 0.18}}}, "structure": {"cell": {"a": 7.049, "b": 16.037, "c": 4.358}, "sites": [["Au", "4c", 0, 0.0509, 0.25], ["Au", "8g", 0.1926, 0.3225, 0.25], ["Ga", "4c", 0, 0.7204, 0.25], ["Si", "4c", 0, 0.8872, 0.25]], "relaxed_in": "r²SCAN", "starting_structure": "a calculated one from the Alexandria database"}, "ground_state": {"method": "r²SCAN", "program": "dft", "energy_above_hull_meV_per_atom": 123, "magnetic_order": "none"}, "notes_on_the_results": {"notes": ["By Löwdin's projections in the DFT code, Au1's d orbitals hold 9.62 electrons, and dxy + dx²−y² − (dxz + dyz)/2 − dz² is +0.15, with z along the axis of Vzz; Au2's d orbitals hold 9.63 electrons, and dxy + dx²−y² − (dxz + dyz)/2 − dz² is +0.13, with z along the axis of Vzz. These counts move charge from anions to cations, so they compare only between sites with like neighbours, and to about 0.03 electron. A positive imbalance makes Vzz more positive, but uneven p orbitals, which aren't counted, often outweigh it.", "The gradient at Au1 and Au2 is less sure than the known error says. Those of linear gold(I) were 11 to 38% too small, and those of square-planar gold(III) up to 1.9 mm/s off, most of all where the measured one is near zero.", "At Ga and Si, a coarser mesh of k-points may change the gradient by up to a quarter, or by 0.04 × 10²¹ V/m² where it is small."]}, "run_times": {"this_property": ["r²SCAN single point with electric field gradients (10 atoms, 1,584 k-points): 1.8 min on 4 vCPUs (Intel Xeon).", "r²SCAN single point with electric field gradients on a coarser k-mesh as a check (10 atoms, 792 k-points): 3.2 min on 4 vCPUs (Intel Xeon).", "r²SCAN single point (10 atoms, 384 k-points): 57 s on 4 vCPUs (Intel Xeon).", "Together these used 24 vCPU-minutes."]}}